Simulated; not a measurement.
{"formula": "Sr2CuTeS5", "space_group": "Cmc2_1", "property": "Bader charges", "method": {"name": "r²SCAN, with Bader's analysis of the density", "program": "our DFT code", "known_error": "In our tests on over 100 crystals, our DFT code's and VASP's mean charges of an element differed by 0.01 e in the median, and by about 0.3 e at most, in perchlorates, where our DFT code's match a calculation with all the electrons."}, "notes": ["Sites are numbered by element in the order of the structure's list, and are given only where an element's atoms differ by 0.05 e or more.", "A Bader charge is not an oxidation state: in a salt it's usually smaller, and in an alloy it also counts how the atoms share the space.", "Our own script averages the atoms' charges, and gives any maximum of the density on a bond between two like atoms of a non-metal or metalloid to those atoms.", "The values leave out spin–orbit coupling.", "The remaining notes are on the crystal's structure and ground state.", "r²SCAN can choose the wrong magnetic order, or give one to a crystal that really has none."], "caution": "The crystal's structure or ground state is in some doubt; see the notes after the results.", "values": {"mean_charges_e": {"Sr": 1.55, "Cu": 0.61, "Te": 1.23, "S": -0.99}, "charges_of_unlike_sites_e": {"S1": -0.88, "S2": -0.94, "S3": -0.93, "S4": -1.04, "S5": -1.15}, "mean_basin_volumes_Å3": {"Sr": 18.5, "Cu": 13.9, "Te": 20.9, "S": 27.7}}, "structure": {"cell": {"a": 4.016, "b": 17.519, "c": 11.959}, "sites": [["Sr", "4a", 0, 0.1122, 0], ["Sr", "4a", 0, 0.1197, 0.3777], ["Cu", "4a", 0, 0.4734, 0.2407], ["Te", "4a", 0, 0.2081, 0.684], ["S", "4a", 0, 0.0317, 0.673], ["S", "4a", 0, 0.2882, 0.0321], ["S", "4a", 0, 0.2936, 0.3362], ["S", "4a", 0, 0.3482, 0.6875], ["S", "4a", 0, 0.4994, 0.9218]], "relaxed_in": "r²SCAN", "starting_structure": "a calculated one from the Alexandria database"}, "ground_state": {"method": "r²SCAN", "program": "our DFT code", "energy_above_hull_meV_per_atom": 69, "magnetic_order": "antiferromagnetic"}, "notes_on_the_results": {"notes": ["The remaining notes are on the crystal's structure and ground state.", "Only some starts reach its moments, and DFT often gives such a metal moments that the real one lacks, so this one's may not be real.", "The ground state's band edges weren't searched for again with spin–orbit coupling, so its gap with that may be too wide.", "In r²SCAN, a gap as narrow as this crystal's is often half the real one, or less."]}, "run_times": {"this_property": ["Our DFT code, r²SCAN single point with Bader charges (36 atoms, 120 k-points, spin-polarised): 3.9 min on 16 vCPUs (AMD EPYC)."]}}